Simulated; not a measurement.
{"film": "amorphous In–Ga–Zn oxide (In:Ga:Zn = 2:1:1)", "defect": "an oxygen vacancy", "method": "Plane-wave PAW DFT in VASP 6.6.1, with the potentials In_d, Ga_d_GW, Zn, O and H, at 450 eV, in a periodic amorphous cell of about 72 metal atoms, made self-consistent at the one k-point (¼, ¼, ¼). Each run begins with a rough one in PBEsol, which in a charged cell gives a BRMIX warning, as it starts from neutral atoms. Every run is a single point at a structure that r²SCAN relaxed in our DFT code, in a cell that a learned potential had quenched. A defect's structure is a minimum from a search about one site. It needn't be the lowest there, nor its charge the stable one. The cell has one defect for about 100 O, and a uniform background cancels any charge. Its O are matched to the perfect film's by the least movement, which also names any vacant site, and a distance from the defect is from the nearest of that site and its H. r²SCAN and LAK are meta-GGAs, and HSE06 is a screened hybrid. A shift is a core electron's binding energy, as XPS sees it, less its element's mean in the perfect cell. An initial-state shift has no hole, and is that of the depth of r²SCAN's 1s level, for the metals too. A shift with the hole comes from the cost in total energy of taking an electron from one atom's O 1s, In 3d, Ga 2p or Zn 2p shell and out of the cell, while the valence electrons relax, without spin, and the atoms and the other core electrons are held. That cost less the 1s level's depth is set against its mean over eight O, or two atoms of that metal, drawn at random from the perfect cell, and the difference is added to the initial-state shift. A defect's cell is aligned with the perfect one on the levels of the half of the atoms that lie furthest from the defect. The atoms described are any hydroxyl's O, the nearest metal to any H on metal and, where electrons are trapped, the nearby metal or pair of metals whose spheres gain most s electrons in r²SCAN. Beside an H, those must also match the metals that hold the electrons in our DFT code. If that leaves no O or no metal, the most changed one is added, which is that within 4 Å whose 1s level the defect moves most, up or down. In, Ga and Zn count as bonded to O within 2.65, 2.35 and 2.5 Å, and to H within 2.45, 2.2 and 2.25, and H to O within 1.3.", "film's_making": "The film is modelled by 8 cubic, periodic and stoichiometric cells of 171 atoms, with no surface and no hydrogen of their own. A learned potential cooled each from a melt, at 10 K/ps from 1,900 to 700 K, at no pressure. r²SCAN relaxed the cells to zero pressure, though a cube keeps a shear stress of about 1 GPa, and aged them: it put a vacancy (neutral, and +2) or a proton at each O, or a hydride beside each metal atom, relaxed, undid that and relaxed again, and kept any form that was over 0.04 eV lower with no O–O or metal–metal bond. A wider search can still find lower ones. A sputtered or ALD film isn't made so, and its structure may differ.", "known_errors": "An initial-state shift can have the wrong sign beside a defect: in our first 450 or so defects, r²SCAN's hole added 0.4 to 1.0 eV at a hydroxyl, and took 0.3 to 1.0 eV from a metal with trapped electrons, 0.2 ± 0.1 from a hydride's metal and 0.1 ± 0.2 from an O beside a vacancy. Beside a charged defect that was alone, with no free carriers, the shifts would be roughly 0.2 eV higher for each positive charge and lower for each negative one, which can be 100% of them, and that isn't added. The few drawn atoms leave the zero of the shifts with a hole unsure by about 0.04 eV, or 8% of a shift of 0.5 eV. In five defects' cells, a cutoff of 600 eV or four k-points moved r²SCAN's shifts by at most 0.01 eV, or 2% of their mean size. Between gases, such shifts were within about 5% of those of PySCF with all electrons, though each metal had only two or three gases. No larger cell was tried, and no second code has repeated a film.", "lab_check": "Against hydroxyls' measured O 1s shifts in eight crystalline hydroxides and oxyhydroxides, r²SCAN's were 14% (0.16 eV) off on average, mostly too small, which passes our bar of 25%. LAK's and HSE06's were 12% off. In amorphous InGaZnO₄, ZnGa₂O₄ and ZnAl₂O₄, seven separations of O 1s from a metal's line, less the same in that metal's own oxide, were 92% (0.23 eV) off in r²SCAN, which misses that bar, though the sources themselves scatter by 0.1 to 0.3 eV. The shifts of metal–metal bonds in GaSe and InSe had the right sign and were 33% too small, but are too few for a test. No shift at a vacancy or a hydride was checked.", "series": "XPS shifts: oxygen vacancies in amorphous In–Ga–Zn oxide (In:Ga:Zn = 2:1:1)", "cell": {"name": "cell 8, site 126", "atoms_with_no_defect": "In36 Ga18 Zn18 O99", "side_Å": 12.94, "film's_density_g/cm³": 6.1}, "charge": "0", "metals_about_the_vacant_site_in_the_perfect_film": "InGa2", "atoms_within_4_Å_of_the_defect_or_described_below,_by_their_numbers_in_this_cell,_xyz_in_Å": "the vacant site: 0.00 0.00 0.00; Ga 39: 0.43 0.03 1.03; Ga 42: 0.71 0.98 -1.19; O 152: -1.03 -0.54 2.02; O 112: 1.25 -1.69 1.10; In 35: -2.52 -0.47 0.58; O 134: 0.65 1.61 2.05; O 73: -0.42 0.73 -2.63; O 148: 2.11 -0.25 -1.91; In 7: 2.23 -1.91 -0.64; O 139: -1.19 2.77 -0.50; O 82: 1.54 2.60 -0.86; O 88: -1.70 -2.64 0.28; Zn 59: -0.10 -3.09 1.26; Zn 60: -1.48 1.08 2.98; O 118: 0.75 -2.78 -1.99; O 79: -3.40 0.12 -1.17; In 0: 0.45 3.46 0.90; Zn 69: -2.33 1.88 -2.02; In 22: 0.71 -1.16 -3.43; O 83: -3.09 1.41 1.73; In 15: -1.40 -3.22 -1.73", "atoms": [{"line": "O 1s of atom 152", "is": "the most changed O within 4 Å", "neighbours_(and_how_many_O_each_metal_has)": "Ga at 1.85 Å (3 O), Zn at 1.93 Å (5 O), In at 2.07 Å (5 O)", "from_the_defect_Å": 2.33, "in_the_perfect_film": "Ga at 1.85 Å (5 O), Zn at 1.90 Å (4 O), In at 2.21 Å (6 O)", "moved_from_there_Å": 0.43, "initial-state_shift_in_r²SCAN_eV": -0.06, "of_which_the_change_from_the_perfect_film_eV": 0.39, "shift_with_the_hole_eV": {"r²SCAN": -0.18, "LAK": -0.21, "HSE06": -0.2}}, {"line": "Ga 2p of atom 39", "is": "a metal with a share of the trapped electrons", "neighbours": "O at 1.85, 1.90 and 1.90 Å; nearest metal Ga at 2.43 Å", "from_the_defect_Å": 1.11, "in_the_perfect_film": "O at 1.85, 1.88, 1.95, 1.98 and 1.98 Å; nearest metal Zn at 2.88 Å", "moved_from_there_Å": 0.84, "s_electrons_gained_in_r²SCAN": 0.14, "initial-state_shift_in_r²SCAN_eV": -0.05, "of_which_the_change_from_the_perfect_film_eV": 0.25, "shift_with_the_hole_eV": {"r²SCAN": -0.51, "LAK": -0.54, "HSE06": -0.56}}, {"line": "Ga 2p of atom 42", "is": "a metal with a share of the trapped electrons", "neighbours": "O at 1.85, 1.85 and 2.00 Å; nearest metal Ga at 2.43 Å", "from_the_defect_Å": 1.7, "in_the_perfect_film": "O at 1.81, 1.82, 1.83 and 1.95 Å; nearest metal In at 3.08 Å", "moved_from_there_Å": 0.15, "s_electrons_gained_in_r²SCAN": 0.08, "initial-state_shift_in_r²SCAN_eV": -0.07, "of_which_the_change_from_the_perfect_film_eV": 0.13, "shift_with_the_hole_eV": {"r²SCAN": -0.54, "LAK": -0.55, "HSE06": -0.59}}], "other_atoms_within_4_Å": {"columns": "the atom (and its neighbours), its distance from the defect in Å, its initial-state shift in r²SCAN, and the change in that from the perfect film, in eV", "rows": ["O 112 (InGaZn, was InGa2Zn) 2.37 0.06 -0.09", "In 35 (5 O, was 6 O) 2.62 0.32 0.24", "O 134 (InGaZn2, was InGaZn) 2.68 -0.07 0.00", "O 73 (In2GaZn) 2.76 -0.15 0.03", "O 148 (In2GaZn) 2.86 0.38 -0.12", "In 7 (5 O) 3.00 0.41 0.01", "O 139 (In3Zn) 3.05 -0.37 -0.04", "O 82 (InGa2) 3.14 -0.33 -0.30", "O 88 (In2Zn2) 3.15 0.64 -0.03", "Zn 59 (4 O) 3.34 0.15 -0.17", "Zn 60 (5 O, was 4 O) 3.49 -0.25 0.00", "O 118 (In4) 3.50 0.23 -0.03", "O 79 (InGaZn2) 3.59 0.48 0.29", "In 0 (6 O) 3.60 -0.15 -0.16", "Zn 69 (6 O) 3.61 -0.26 0.12", "In 22 (7 O) 3.69 0.13 -0.01", "O 83 (In3Zn) 3.82 0.00 0.01", "In 15 (5 O) 3.92 0.39 -0.04"]}, "initial-state_shifts_in_r²SCAN_of_the_cell's_98_O": {"mean_change_from_the_perfect_film_of_the_11_within_4_Å_eV": 0.01, "greatest_eV": {"here": 1.25, "at_the_same_sites_in_the_perfect_film": 1.08}, "number_over_+0.8_eV": {"here": 2, "at_the_same_sites_in_the_perfect_film": 3}}, "mean_seconds_for_one_hole_on_16_vCPUs,_with_the_last_two_starting_from_r²SCAN's_orbitals": {"the start in PBEsol": 243, "r²SCAN": 378, "LAK": 594, "HSE06": 2598}, "run_times": ["r²SCAN ground state, with core levels and field gradients, in VASP, 2 runs (170 to 171 atoms): 891 to 1,074 s each on 16 vCPUs (AMD EPYC, Intel Xeon).", "single points with a core hole in r²SCAN, then LAK, then HSE06, in VASP, 3 runs (170 atoms): 2,689 to 5,701 s each on 16 vCPUs (AMD EPYC, Intel Xeon).", "LAK ground state, with core levels and field gradients, in VASP (170 atoms): 638 s on 16 vCPUs (AMD EPYC).", "HSE06 ground state, with core levels and field gradients, in VASP (170 atoms): 3,310 s on 16 vCPUs (AMD EPYC)."]}